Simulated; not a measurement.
{"formula": "La2ScMg6", "space_group": "P6/mmm", "property": "magnetic ground state among collinear orders", "method": {"name": "r²SCAN", "program": "dft", "known_error": "On metals with no moment on V to Ni or in an f shell in our tests, it told rightly whether a magnet has a net moment or is an antiferromagnet in 4 of 7, gave moments to 7 of 18 that have no magnetic order, and made weak magnets' moments several times too large. Its competing phases and elements may have used any of our builds. Put on one zero, their energies agreed within 0.13 meV per atom in nine of ten, but about one magnetic run in fifty ended in another state."}, "structure": {"cell": {"a": 9.182, "c": 3.296}, "sites": [["La", "2c", "1/3", "2/3", 0], ["Sc", "1a", 0, 0, 0], ["Mg", "6k", 0.3209, 0, 0.5]], "relaxed_in": "r²SCAN", "starting_structure": "a calculated one from the Alexandria database"}, "values": {"magnetic_order": "none", "kind_of_order_is_decided_in_this_method": true, "net_moment_μB_per_formula_unit": 0.0}, "ground_state": {"method": "r²SCAN", "program": "dft", "energy_above_hull_meV_per_atom": 70}, "notes_on_the_results": {"notes": ["No lower state came from starting with parallel or opposed spins."]}}